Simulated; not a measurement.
{"formula": "Ba2MgGa3Sn4", "space_group": "P-4m2", "property": "relaxed structure and formation energy", "method": {"name": "r²SCAN", "program": "dft", "known_error": "On alloys and other crystals with few anions or none in our tests, it missed measured formation enthalpies by 0.05 eV per atom and volumes by 1.5% on average. Its competing phases and elements may have used any of our builds. Put on one zero, their energies agreed within 0.13 meV per atom in nine of ten, but about one magnetic run in fifty ended in another state."}, "notes": ["A learned potential took the relaxation's first steps, and DFT finished it. No distortion of lower symmetry was looked for, except any that an order of spins or orbitals brings, so the crystal may be unstable against one.", "The values with spin–orbit coupling rest on a further run, with no atom moved. All the others leave it out.", "The hull is built from a list of measured and predicted phases of these elements, in the same method. Most of those were relaxed by a learned potential and then loosely by DFT, which in a few left the potential's cell as it was.", "The states at the Fermi level are averaged over about 0.1 eV.", "A label such as Ga1 counts that element's sites, in the structure's order.", "Our list of phases has no other structure of this formula, so none was compared.", "r²SCAN puts grey tin, the reference for Sn, about 0.1 eV per atom too far below white tin, the metal (against the real difference in Mehl et al., arXiv:2010.07168). So a metal's formation energy can be about 0.1 eV too high for each Sn atom, as our fit to measured intermetallics also finds, with a wide scatter. That changes its energy above the hull only where elemental Sn is a competing phase."], "structure": {"cell": {"a": 5.059, "c": 10.882}, "sites": [["Ba", "2g", 0, 0.5, 0.2506], ["Mg", "1a", 0, 0, 0], ["Ga", "1b", 0.5, 0.5, 0], ["Ga", "2g", 0, 0.5, 0.6196], ["Sn", "1c", 0.5, 0.5, 0.5], ["Sn", "1d", 0, 0, 0.5], ["Sn", "2g", 0, 0.5, 0.8692]], "relaxed_in": "r²SCAN", "before_relaxation": {"source": "a calculated one from the Alexandria database", "space_group": "P-4m2", "cell": {"a": 5.096, "c": 11}, "sites": [["Ba", "2g", 0, 0.5, 0.2508], ["Mg", "1a", 0, 0, 0], ["Ga", "1b", 0.5, 0.5, 0], ["Ga", "2g", 0, 0.5, 0.6196], ["Sn", "1c", 0.5, 0.5, 0.5], ["Sn", "1d", 0, 0, 0.5], ["Sn", "2g", 0, 0.5, 0.8689]]}}, "values": {"formation_energy_eV_per_atom": -0.446, "energy_above_hull_meV_per_atom": 47, "cohesive_energy_eV_per_atom": 3.18, "band_gap_eV": 0.0, "states_at_fermi_level_per_eV_per_atom": 0.28, "unenhanced_sommerfeld_coefficient_mJ_per_K2_per_mol_of_atoms": 0.67, "density_g_per_cm3": 5.86, "volume_Å3_per_atom": 27.85, "magnetic_order": "none", "formation_energy_with_spin_orbit_eV_per_atom": -0.446, "band_gap_with_spin_orbit_eV": 0.0, "states_at_fermi_level_with_spin_orbit_per_eV_per_atom": 0.29, "dimensions_of_bonding": 3, "is_polar": false, "nearest_neighbours_Å": {"Ga–Sn": 2.72, "Mg–Sn": 2.9, "Ba–Sn": 3.71}, "neighbours": {"Ba": "8 Sn (4 at 3.71 and 4 at 3.81 Å), 2 Mg at 3.72 Å and 7 Ga (2 at 3.72, 4 at 3.85 and 1 at 4.02 Å) [1 more Sn at 4.15 Å]", "Mg": "4 Sn at 2.90 Å, 4 Ga at 3.58 Å and 4 Ba at 3.72 Å", "Ga1": "4 Sn at 2.90 Å, 4 Mg at 3.58 Å and 4 Ba at 3.72 Å", "Ga2": "5 Sn (1 at 2.72 and 4 at 2.84 Å) and 5 Ba (4 at 3.85 and 1 at 4.02 Å)", "Sn1 and Sn2": "4 Ga at 2.84 Å, 4 Sn at 3.58 Å and 4 Ba at 3.71 Å", "Sn3": "3 Ga (1 at 2.72 and 2 at 2.90 Å), 2 Mg at 2.90 Å and 4 Ba at 3.81 Å [1 more Ba at 4.15 Å]"}, "lowest_mixture_of_other_formulas": [{"formula": "BaGa4", "space_group": "I4/mmm", "share_of_atoms": 0.375, "formation_energy_eV_per_atom": -0.509, "structure_is_from": "the Materials Project"}, {"formula": "BaSn2", "space_group": "P-3m1", "share_of_atoms": 0.3, "formation_energy_eV_per_atom": -0.696, "structure_is_from": "the Materials Project"}, {"formula": "BaMg4Sn3", "space_group": "P4/mmm", "share_of_atoms": 0.2, "formation_energy_eV_per_atom": -0.464, "structure_is_by_analogy": true}, {"formula": "Sn", "share_of_atoms": 0.125}], "energy_above_that_mixture_meV_per_atom": 47}, "notes_on_the_results": {"notes": ["The formation energy is relative to bcc Ba, hcp Mg, α-Ga and grey Sn.", "No moments survive from a start with parallel spins."]}, "run_times": {"relaxation_and_ground_state": ["The learned potential PET-MAD, first guess at the structure, which DFT may not use (10 atoms): 13 s on 4 vCPUs (AMD EPYC).", "r²SCAN single point, 4 runs (10 atoms): from 11 s (128 k-points, light settings) to 25 s (294 k-points) on 4 vCPUs (AMD EPYC), summing to 75 s.", "r²SCAN relaxation (10 atoms, 144 k-points, 5 steps): 11 s on 16 vCPUs (AMD EPYC).", "r²SCAN single point with band energies (10 atoms, 192 k-points, bands at 102 k-points): 17 s on 16 vCPUs (AMD EPYC).", "r²SCAN single point with density of states (10 atoms, 64 k-points, 512-point k-mesh for the density of states): 26 s on 4 vCPUs (AMD EPYC).", "r²SCAN+SOC single point with density of states (10 atoms, 64 k-points, 512-point k-mesh for the density of states): 26 s on 16 vCPUs (AMD EPYC).", "Together these used 22 vCPU-minutes."]}}